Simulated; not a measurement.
{"formula": "InGaO3", "space_group": "P6_3/mmc", "property": "doping limits", "method": {"name": "r²SCAN supercells of the charged native defects, at one k-point, corrected for their size, and set against HSE06's band edges, with the energies of some that come near setting a limit from a larger supercell of 190 atoms", "program": "VASP 6.6.1, with our DFT code for the band edges and the permittivity, and pydefect 0.10.1 for the correction", "known_error": "Where two crystals' limits differed by 0.75 eV or more, the one with the lower value had reached the higher measured carrier density in 26 of 26 p-type pairs, mostly against three oxides, and 36 of 47 n-type ones, and in wide gaps the limits can be too hopeful by 0.7 eV or more."}, "notes": ["The limits are from vacancies of In, Ga and O; interstitial In, Ga and O; the antisites O on Ga, O on In, Ga on O, In on O, Ga on In and In on Ga. Net charges are in brackets, with any spin. With its electrons paired, each is taken at its usual charges, or, if it has none, at growing charges of both signs, up to one that is too great for it, and beyond 4 only as far as its ions' full charges lead. Unpaired electrons are tried where one of those states has a level for them. A listed state needn't be the defect's stable one anywhere in the gap, and at a high charge may include carriers that the host traps beside it. The supercell has 90 atoms, and its images lie 10.0 Å apart. There, at one mean-value k-point, away from Γ, VASP relaxed 111 defect structures with PBEsol, and then, with r²SCAN, each defect's best at each charge that it held. A relaxation stops, often at its first step in the second functional, once it is predicted to gain under 4 meV more in the first or 8 meV in the second, and that gain is counted. One that runs out of steps may have up to 50 meV left. The size correction (after Kumagai and Oba) uses a static permittivity of 9.6 to 16.1 by axis.", "A limit is the Fermi level at which the first of these native defects costs nothing, and says nothing of whether a dopant dissolves or is shallow.", "The remaining notes are on the crystal's structure and ground state.", "The gap of an oxide of Zn, Cd, In or tetravalent Sn in r²SCAN is often half the real one."], "caution": "Some of these results are doubtful; see the notes after them.", "structure": {"cell": {"a": 3.321, "c": 12.045}, "sites": [["In", "2a", 0, 0, 0], ["Ga", "2c", "1/3", "2/3", 0.25], ["O", "2b", 0, 0, 0.25], ["O", "4f", "1/3", "2/3", 0.0875]], "relaxed_in": "r²SCAN", "starting_structure": "a measured one from the Crystallography Open Database"}, "values": {"host_band_gap_eV": 3.28, "p_type_limit_above_valence_band_eV": 1.22, "n_type_limit_below_conduction_band_eV": -1.59, "growth_for_these_limits": "the best for each doping"}, "ground_state": {"method": "r²SCAN", "program": "our DFT code", "energy_above_hull_meV_per_atom": 0, "magnetic_order": "none"}, "notes_on_the_results": {"notes": ["Aligned by the mean electrostatic potential, HSE06's valence-band top lies 0.80 eV below r²SCAN's, and its conduction-band bottom 0.25 eV above r²SCAN's, whose gap is 2.22 eV with the supercell's settings. The chemical potentials are bounded by the crystal's competing phases, calculated in our DFT code with r²SCAN at 0 K, and by O₂ at 1000 K and 1 bar, with free energies from CODATA and the NIST-JANAF tables. Any lower form of its own formula is ignored.", "With r²SCAN, VASP also relaxed the defects that come within 0.2 eV of setting a limit in a larger supercell, of 190 atoms whose images lie 13.8 Å apart, and corrected them likewise. That changed their energies by −0.16 eV for the O vacancy (2+), −0.16 eV for the In vacancy (3−) and −0.17 eV for the Ga vacancy (3−). The results include those changes, while the structures and the other defects' energies are the first cell's. The first cell alone gave a p-type limit of 1.14 eV and an n-type limit of −1.65 eV. In our tests, doubling the cell once more moved such defects' pinning levels by 0.03 eV on average, either way, and by 0.16 at most.", "p-type limit: 1.22 eV, counted from the valence-band top into the gap. With the Fermi level there, the O vacancy (2+) costs nothing. This is in the growth that favours p-type doping most, with chemical potentials, counted from the elements at 0 K, of −2.99 eV for In, −3.57 eV for Ga and −1.10 eV for O, in equilibrium with O₂ gas at 1000 K and 1 bar and solid Ga₂O₃ from the Materials Project.", "In that growth, with the Fermi level at the valence-band top, the formation energies, in the order in which the donors would pin it, are −2.44 eV for the O vacancy (2+), −1.22 eV for interstitial Ga (3+), −1.32 eV for Ga on O (5+), −0.32 eV for In on O (5+), 0.16 eV for Ga on O (4+, spin 1/2), 0.14 eV for interstitial In (3+), 0.61 eV for In on O (4+, spin 1/2), 1.19 eV for Ga on O (3+), 1.45 eV for In on O (3+), 0.50 eV for the O vacancy (+, spin 1/2), 1.43 eV for interstitial Ga (2+, spin 1/2), 3.34 eV for interstitial In (2+, spin 1/2), 3.63 eV for Ga on O (2+, spin 1/2), 4.56 eV for In on O (2+, spin 1/2), 5.42 eV for O on Ga (2+, spin 3/2), 6.24 eV for O on In (2+, spin 1/2), 4.23 eV for interstitial Ga (+), 6.23 eV for O on Ga (+, spin 1), 6.59 eV for O on In (+, spin 1), 6.76 eV for interstitial In (+), 6.82 eV for Ga on O (+) and 7.69 eV for In on O (+). Around the O vacancy (2+), its nearest Ga (at first 1.96 Å away) moves about 0.35 Å outwards, and its 3 nearest In (at first 2.19 Å away) move about 0.1 Å outwards.", "n-type limit: −1.59 eV, counted from the conduction-band bottom into the gap, and so inside the band. Only with the Fermi level there would the In vacancy (3−) cost nothing. This is in the growth that favours n-type doping most, with chemical potentials, counted from the elements at 0 K, of 0.00 eV for In, −0.58 eV for Ga and −3.09 eV for O, in equilibrium with elemental In and solid Ga₂O₃ from the Materials Project.", "In that growth, with the Fermi level at the conduction-band bottom, the formation energies, in the order in which the acceptors would pin it, are 4.78 eV for the In vacancy (3−), 5.35 eV for the Ga vacancy (3−), 4.58 eV for interstitial O (2−), 10.80 eV for O on In (4−, spin 1/2), 13.61 eV for O on In (5−), 6.31 eV for the In vacancy (2−, spin 1/2), 6.51 eV for the Ga vacancy (2−, spin 1/2), 10.20 eV for O on In (3−), 10.80 eV for O on Ga (3−), 11.20 eV for In on O (3−), 10.31 eV for O on Ga (2−, spin 1/2), 10.39 eV for O on In (2−, spin 1/2), 5.28 eV for interstitial O (−, spin 1/2), 7.04 eV for Ga on O (−), 7.42 eV for In on O (−), 10.69 eV for O on Ga (−) and 11.03 eV for O on In (−). Where a defect costs more at a greater charge, by these energies it never takes that charge with the Fermi level in the gap. Around the In vacancy (3−), its 6 nearest O (at first 2.19 Å away) move about 0.25 Å outwards.", "HSE06 often falls short in a gap this wide. DD-RSH-CAM, a hybrid whose exact exchange follows the crystal's screening in r²SCAN, puts the band edges 4.5 eV apart, by our DFT code and without spin–orbit coupling. In oxides that is often 0.5 eV or more too wide. With its edges in place of HSE06's, the same defects would give a p-type limit of 2.21 eV and an n-type limit of −1.38 eV. In our tests on four oxides and nitrides, published n-type limits lay within about 0.2 eV of DD-RSH-CAM's, and three p-type ones between the two hybrids'.", "O on Ga (3+) and O on In (3+) are left out, since each doesn't hold that charge here, and takes electrons from the valence band or from distant atoms. O on Ga (5−), O on Ga (4−), Ga on O (3−), Ga on O (2−), Ga on In (2−), Ga on In (−), In on O (2−), In on Ga (2−) and In on Ga (−) are left out, since each doesn't hold that charge here, and gives electrons to the conduction band or to distant atoms. Whether a defect holds a charge was tested only in PBEsol or r²SCAN, so a state that is left out might be held with the Fermi level between r²SCAN's band edge and HSE06's. The n-type limit lies beyond r²SCAN's own band edge, so such a state could pin the Fermi level sooner. One of the runs for O on Ga (+, spin 1) gave no usable energy, so a cheaper form may have been missed. A hole or an electron in a wide orbital that is made of a band's own states is taken to move with that band's edge from r²SCAN to HSE06. The formation energies above include that change, which is 0.51 eV for interstitial In (+), 0.25 eV for interstitial In (2+, spin 1/2), 0.51 eV for Ga on O (−) and 0.51 eV for In on O (3−). Far inside a band, a charge state that wasn't calculated can form first. So may one that the defect doesn't hold at the band's edge. Such a limit can therefore be too hopeful, by up to about 1 eV."]}, "run_times": {"this_property": ["Our DFT code, r²SCAN single point (10 atoms, 98 k-points): 6 s on 4 vCPUs (Intel Xeon Platinum 8259CL).", "Our DFT code, HSE06 single point with band energies (10 atoms, 98 k-points, bands at 5 k-points): 22 s on 16 vCPUs (AMD EPYC).", "Our DFT code, r²SCAN single point with band energies (10 atoms, 243 k-points, bands at 4 k-points): 4 s on 4 vCPUs (AMD EPYC 9R05).", "Our DFT code, r²SCAN DFPT Γ-point phonons, permittivity and Born charges with their ground state (10 atoms, 192 k-points, further k-points of its own for the field's response): 4 s on one H100 GPU.", "pydefect, finite-size charge corrections, 156 runs: 1 to 4 s each on 4 vCPUs (AMD EPYC), summing to 5.8 min.", "Our DFT code, r²SCAN DFPT permittivity and Born charges with their ground state (10 atoms, 192 k-points, further k-points of its own for the field's response): 15 s on 16 vCPUs (AMD EPYC).", "Our DFT code, RPA@r²SCAN dielectric matrix at one q-point with its ground state (10 atoms, 9 k-points, 1,033 empty bands, 150 eV screening cutoff): 6 s on 16 vCPUs (AMD EPYC).", "Our DFT code, DD-RSH-CAM single point (10 atoms, 98 k-points): 25 s on 16 vCPUs (AMD EPYC).", "Our DFT code, DD-RSH-CAM's screened stand-in single point with band energies (10 atoms, 98 k-points, bands at 5 k-points): 49 s on 16 vCPUs (AMD EPYC).", "Its runs, timed or not, include those on the perfect crystal, and any on an element, but not those behind its hull of competing phases."]}}